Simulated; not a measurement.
{"formula": "Cu2SnS3", "space_group": "Cc", "property": "point defect", "of": {"defect": "Sb on Sn's site"}, "method": {"name": "r²SCAN supercell at one k-point, searched from several starting structures in PBEsol, corrected for its size, and set against HSE06's band edges", "program": "VASP 6.6.1, with our DFT code for the band edges and the permittivity, and pydefect 0.10.1 for the correction", "known_error": "Twenty donors' levels were 0.15 eV from measured ones on average, but the seven deeper than 0.1 eV were 0.4 off and the worst 1.4; formation energies were 0.5 eV off for Schottky and Frenkel pairs, nearly all in halides, and a like calculation of neutral oxygen vacancies was 0.8 eV off; those tests had no host whose gap r²SCAN closes."}, "notes": ["Charges from +1 to −1 were calculated, in a supercell of 48 atoms whose images lie 10.2 Å apart. There, at one mean-value k-point, away from Γ, VASP relaxed eight defect structures with PBEsol, and then, with r²SCAN, the best at each charge that the defect held. A relaxation stops, often at its first step in the second functional, once it is predicted to gain under 4 meV more in the first or 8 meV in the second, and that gain is counted. One that runs out of steps may have up to 50 meV left. The size correction (after Kumagai and Oba) uses a static permittivity of 13.9 to 14.7 by axis, from our DFT code's perturbation theory with r²SCAN. That functional gives this crystal next to no gap, so the permittivity is a rough one, from a coarse k-mesh that avoids the points of high symmetry.", "The values leave out spin–orbit coupling.", "The remaining notes are on the crystal's structure and ground state.", "r²SCAN puts Cu's and Ag's filled d levels too high, so such a compound's gap is typically 0.6 to 1.1 eV too narrow, and can close."], "caution": "Some of these results are doubtful; see the notes after them.", "values": {"host_band_gap_eV": 0.57, "stable_charges": [0, -1], "further_charges_may_be_stable": true, "transition_levels": [{"charges": "0/-1", "above_valence_band_eV": null, "below_conduction_band_eV": null}], "formation_energy_with_fermi_level_at_valence_band_top_eV": {"0": null, "-1": 1.44}, "formation_energy_with_fermi_level_in_mid_gap_eV": 1.16, "growth_for_these_energies": {"favours_the_defect": "most", "chemical_potentials_from_elements_at_0_K_eV": {"Sb": 0.0, "Sn": -0.47}, "in_equilibrium_with": ["the phases into which the crystal would decompose, in its place", "elemental Sb", "solid Cu₃SnS₄ from Alexandria", "solid Sb₂S₃ from the Materials Project"]}}, "structure": {"cell": {"a": 6.642, "b": 11.502, "c": 6.665, "beta": 109.64}, "sites": [["Cu", "4a", 0, 0.0819, 0], ["Cu", "4a", 0.0098, 0.2477, 0.4995], ["Sn", "4a", 0.0211, 0.4072, 0.0168], ["S", "4a", 0.371, 0.0904, 0.1171], ["S", "4a", 0.3756, 0.2606, 0.6352], ["S", "4a", 0.4062, 0.4155, 0.1353]], "relaxed_in": "r²SCAN", "starting_structure": "a measured one from the Crystallography Open Database"}, "ground_state": {"method": "r²SCAN", "program": "our DFT code", "energy_above_hull_meV_per_atom": 19, "magnetic_order": "none"}, "notes_on_the_results": {"notes": ["Aligned by the mean electrostatic potential, HSE06's valence-band top lies 0.61 eV below r²SCAN's, and its conduction-band bottom 0.06 eV below r²SCAN's, whose gap is 0.02 eV with the supercell's settings. Since its bands meet or nearly do, r²SCAN's edges needn't be the same states as HSE06's, so whatever rests on them is rough. Unless it is said below, a deep level stays put while those edges move, so its depth changes by that edge's shift.", "The level (0/−1) isn't settled: at a charge of 0, no state was found that holds its hole, but with a calculated band mass of 2.7 free-electron masses that would be bound too tightly for a hydrogen-like model. It isn't known whether the defect can turn positive.", "At a charge of −1, it has 4 S at 2.49 to 2.97 Å, where Sn had 4 S at 2.41 to 2.52 Å.", "These energies put the crystal 19 meV per atom above its competing phases of other formulas, which is within the functional's error, so it is taken as level with them, which narrows the chemical potentials' range or fixes them.", "These further numbers aren't settled. With a calculated band mass of 2.7 free-electron masses, a hydrogen-like model would bind the hole at a charge of 0 by roughly 0.18 eV, though it doesn't hold for so tight an orbit.", "By a count of its electrons it could be a donor, but no run at a positive charge gave a state that is counted. r²SCAN's valence band lies above HSE06's, and may cover a donor level. So any level near that band may be wrong, and a positive charge may be stable.", "These numbers aren't settled, and are only for information. With the Fermi level at the valence-band top, the formation energy came out at 1.27 eV or less at a charge of 0. A bound isn't a run's energy, but that of the next charge with a weakly bound carrier added.", "With so narrow a gap in r²SCAN the bands are far from parabolic, so the band mass is rough, and so is a shallow level's depth. Only the nearest neighbours are listed, so longer bonds may be left out."]}, "run_times": {"this_property": ["Our DFT code, r²SCAN single point, 2 runs (12 atoms): 12 s (36 k-points) and 23 s (180 k-points) on 4 vCPUs (AMD EPYC).", "Our DFT code, HSE06 single point with band energies, 2 runs (12 atoms, 4×4×4 k-mesh): 2.0 min (bands at 4 k-points) and 2.3 min (bands at 5 k-points) on 16 vCPUs (AMD EPYC).", "Our DFT code, HSE06 single point (12 atoms, 4×4×4 k-mesh): 76 s on 16 vCPUs (AMD EPYC).", "Our DFT code, r²SCAN single point with band energies (12 atoms, 84 k-points, bands at 4 k-points): 12 s on 4 vCPUs (AMD EPYC).", "Our DFT code, r²SCAN DFPT permittivity and Born charges with their ground state (12 atoms, 36 k-points): 3.0 min on 16 vCPUs (AMD EPYC).", "Our DFT code, r²SCAN DFPT Γ-point phonons with their ground state (12 atoms, 36 k-points): 22 min on 16 vCPUs (AMD EPYC).", "pydefect, finite-size charge corrections, 7 runs: 2 s each on 4 vCPUs (AMD EPYC), summing to 14 s.", "Its runs, timed or not, include those on the perfect crystal, and any on an element, but not those behind its hull of competing phases."]}}